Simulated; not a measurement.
{"formula": "Sc3AlC", "space_group": "Pm-3m", "property": "surface energy and work function", "of": {"face": "(1 1 0)", "termination": "half a plane of Sc, with ScAlC at 1.59 Å beneath it as cut"}, "method": {"name": "r²SCAN on a slab", "program": "dft", "known_error": "In our r²SCAN tests, work functions were 0.2 eV too low on average and up to 0.7 (37 faces of 16 crystals), and five elements' mean surface energies within 21% of measurement; compounds' are untested."}, "notes": ["The surface stress is rough: in our test on one face of a metal, it went from 0.8 to 1.9 N/m with the mesh and the thickness.", "The cut leaves half of one plane on each side, and a face that ends in a whole plane can have very different values.", "The cut breaks 27.9 Sc–Sc (3.18 Å), 20.9 Sc–Al (3.18 Å) and 7.0 Sc–C (2.25 Å) bonds per nm², for the two new faces together.", "The slab is bare and stoichiometric. A learned potential (PET-OMat) chose its cut and starting positions, from which r²SCAN relaxed it. A reconstruction may have been missed, and no other thickness was tried."], "values": {"surface_energy_J_per_m2": 1.86, "work_function_eV": 2.45, "tensile_surface_stress_averaged_over_directions_N_per_m": 1.0, "outer_atoms_move_out_from_slab_middle_A": {"Sc": -0.39}}, "structure": {"cell": {"a": 4.502}, "sites": [["Sc", "3c", 0, 0.5, 0.5], ["Al", "1a", 0, 0, 0], ["C", "1b", 0.5, 0.5, 0.5]], "relaxed_in": "r²SCAN", "starting_structure": "a calculated one from the Materials Project", "slab": {"atoms": 25, "thickness_A": 15.9, "surface_cell": {"a": 4.5, "b": 6.37, "gamma": 90.0}}}, "ground_state": {"method": "r²SCAN", "program": "dft", "energy_above_hull_meV_per_atom": 0, "magnetic_order": "none"}, "run_times": {"this_property": ["The learned potential PET-OMat, first guess at the structure, which DFT may not use (5 atoms): 6 s on 4 vCPUs (AMD EPYC).", "The learned potential PET-OMat, screening and relaxations of candidate slabs, 3 runs (at most 112 atoms): from 26 s (1 face) to 1.9 min (7 faces) on 16 vCPUs (AMD EPYC), summing to 2.9 min.", "r²SCAN relaxation in a fixed cell, 4 runs (cell with vacuum): from 12 s (15 atoms, 64 k-points, 4 steps) to 88 s (60 atoms, 24 k-points, 5 steps) on 16 vCPUs (AMD EPYC), summing to 2.9 min.", "r²SCAN single point, 4 runs: from 12 s (5 atoms, 2,160 k-points) to 29 s (5 atoms, 2,268 k-points) on 4 vCPUs (AMD EPYC), summing to 92 s.", "r²SCAN single point, 4 runs: from 27 s (30 atoms, 81 k-points, cell with vacuum) to 50 s (60 atoms, 45 k-points, cell with vacuum) on 16 vCPUs (AMD EPYC), summing to 2.3 min.", "Together these used 2.3 vCPU-hours.", "These runs were for 4 cuts of its faces together."]}}